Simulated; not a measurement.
{"formula": "Ca5Si2N6", "space_group": "C2/c", "property": "Seebeck coefficient against doping and temperature", "of": {"carriers": "holes"}, "method": {"name": "Boltzmann equation at a constant relaxation time, on HSE06's bands with spin–orbit coupling, as our own script fitted them to its levels and r²SCAN's", "program": "The DFT code and BoltzTraP2 26.3.1", "known_error": "In our only tests with gaps over 1 eV in r²SCAN, on three oxides and TiCoSb, whose gaps reach 2.2 eV, it fell short of all 14 measured coefficients, typically by a third. Our checks add no k-points between the lines that a note describes, so a value can occasionally be off by several times what they show, above all where many bands cross near an edge, as in a supercell."}, "notes": ["Each mass is that of one parabolic band with as many holes and the same conductivity or Seebeck coefficient.", "The values without an axis are for grains of all orientations side by side. In so low a symmetry the axes are the conductivity's principal ones, which are found anew at each doping and temperature.", "While one sign of carrier conducts, the coefficient depends on how the relaxation time changes with energy, and not on its length. The second set of values has scattering in proportion to the density of states, which in doped crystals missed measurements by more, nearly always falling short, and sometimes had the wrong sign.", "The highest power factor is sought among the dopings of 10¹⁷ to 10²¹ per cm³ that give the coefficient the carriers' own sign, and leave the Fermi level within 0.5 eV of the gap.", "Doping only moves the Fermi level in the static crystal's bands, which is crude at 10²¹ per cm³. Phonon drag and polarons are left out, and whether the crystal can be so doped or so heated isn't calculated.", "The remaining notes are on the crystal's structure and ground state.", "The gap in r²SCAN is typically 20 to 30% too narrow, by our tests."], "values": {"net_doping_per_cm3": [1e+18, 1e+19, 1e+20, 1e+21], "seebeck_coefficient_microvolt_per_K": {"300 K": [559, 362, 174, 53], "600 K": [649, 451, 258, 97], "900 K": [705, 507, 311, 132]}, "seebeck_coefficient_with_scattering_by_density_of_states_microvolt_per_K": {"300 K": [518, 321, 135, -6], "600 K": [594, 396, 201, 24], "900 K": [642, 444, 247, 60]}, "seebeck_coefficient_by_axis_microvolt_per_K": {"best conducting": {"300 K": [557, 359, 172, 51], "600 K": [647, 449, 255, 94], "900 K": [701, 503, 307, 127]}, "second": {"300 K": [560, 363, 174, 59], "600 K": [652, 454, 261, 102], "900 K": [710, 512, 316, 138]}, "third": {"300 K": [578, 380, 188, 48], "600 K": [661, 463, 267, 101], "900 K": [720, 522, 326, 151]}}, "conductivity_over_relaxation_time_1e18_per_ohm_m_s": {"300 K": [0.023, 0.23, 2.3, 18], "600 K": [0.02, 0.2, 2.0, 15], "900 K": [0.016, 0.16, 1.5, 12]}, "conductivity_over_relaxation_time_by_axis_1e18_per_ohm_m_s": {"best conducting": {"300 K": [0.047, 0.47, 4.5, 34], "600 K": [0.039, 0.39, 3.8, 29], "900 K": [0.03, 0.3, 2.9, 23]}, "second": {"300 K": [0.019, 0.19, 1.8, 14], "600 K": [0.016, 0.16, 1.6, 12], "900 K": [0.013, 0.13, 1.3, 10]}, "third": {"300 K": [0.0049, 0.049, 0.51, 4.6], "600 K": [0.0048, 0.048, 0.47, 3.8], "900 K": [0.0039, 0.039, 0.39, 3.2]}}, "fermi_level_below_the_valence_band_top_eV": {"300 K": [-0.11, -0.05, 0.03, 0.19], "600 K": [-0.27, -0.15, -0.02, 0.16], "900 K": [-0.46, -0.28, -0.1, 0.12]}, "conductivity_mass_in_electron_masses": {"300 K": [1.2, 1.2, 1.2, 1.6], "600 K": [1.4, 1.4, 1.4, 1.9], "900 K": [1.8, 1.8, 1.8, 2.4]}, "seebeck_mass_in_electron_masses": {"300 K": [1.7, 1.7, 1.6, 1.8], "600 K": [1.7, 1.7, 1.7, 1.7], "900 K": [1.7, 1.7, 1.7, 1.7]}, "highest_power_factor_over_relaxation_time_1e10_W_per_m_K2_s": {"300 K": 7.0, "600 K": 17, "900 K": 23}, "doping_at_that_power_factor_per_cm3": {"300 K": 1e+20, "600 K": 4e+20, "900 K": 6e+20}, "seebeck_coefficient_at_that_power_factor_microvolt_per_K": {"300 K": 146, "600 K": 156, "900 K": 173}, "gap_of_these_bands_eV": 3.34}, "structure": {"cell": {"a": 9.788, "b": 6.029, "c": 12.696, "beta": 100.23}, "sites": [["Ca", "4e", 0, 0.119, 0.25], ["Ca", "8f", 0.0646, 0.2399, 0.9989], ["Ca", "8f", 0.1534, 0.4142, 0.7163], ["Si", "8f", 0.2233, 0.37, 0.4241], ["N", "8f", 0.0584, 0.4566, 0.3727], ["N", "8f", 0.1511, 0.0419, 0.6478], ["N", "8f", 0.2242, 0.0689, 0.4376]], "relaxed_in": "r²SCAN", "starting_structure": "a calculated one from the Materials Project"}, "ground_state": {"method": "r²SCAN", "program": "dft", "energy_above_hull_meV_per_atom": 0, "magnetic_order": "none"}, "notes_on_the_results": {"notes": ["The bands are r²SCAN's, corrected by a fit to HSE06's own levels at 36 k-points. Near the edges the fit misses a point that is left out of it by about 2 meV, on average.", "The bands have a gap of 3.34 eV, against a gap of 2.67 eV in r²SCAN with spin–orbit coupling.", "The sums count the calculated bands' states within 1.2 eV of the band edges, with BoltzTraP2's limit on the Fermi function's argument (fd._FD_XMAX) set to 60. For the second set, our script finds the mean squared velocity at each energy in bins of 0.005 meV, on up to eight randomly shifted k-meshes.", "BoltzTraP2 interpolated the bands from 773 k-points that symmetry leaves distinct, and misses further points near the edges by about 1 meV. The crystal's lattice planes lie up to 12.5 Å apart, so each k-point near a band edge was put on a line of 16 across the zone, at right angles to those planes. As a check, the sums were repeated with lines of half as many, and with a Fourier series that is smoother from one line to the next, each time with other random shifts. That changes the given tables of Seebeck coefficients and conductivities by 4% or less, with a coefficient's size taken as at least 86 μV/K and at most 500."]}, "run_times": {"this_property": ["r²SCAN+SOC single point with band energies, 6 runs (26 atoms, 30 k-points): from 16 s (bands at 4 k-points) to 61 s (bands at 57 k-points) on 16 vCPUs (AMD EPYC), summing to 4.0 min.", "Gaussian-process model of a hybrid's correction to the bands, 3 runs: 2 to 3 s each on 4 vCPUs (Intel Xeon), summing to 7 s.", "HSE06+SOC single point with band energies, 4 runs (26 atoms, 15 k-points, light settings): from 68 s (bands at 6 k-points) to 81 s (bands at 9 k-points) on 32 vCPUs, summing to 5.0 min.", "r²SCAN+SOC single point with band energies, 8 runs (26 atoms, 30 k-points, bands at 79 k-points): 2.2 to 3.1 min each on 16 vCPUs (Intel Xeon), summing to 21 min.", "BoltzTraP2, band interpolation and Boltzmann transport, 3 runs (26 atoms): from 20 s to 42 s (both of those: 15 bands, 773 irreducible k-points) on 4 vCPUs (AMD EPYC), summing to 90 s.", "Together these used 9.4 vCPU-hours."]}}